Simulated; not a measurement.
{"formula": "NaAu2Ga4", "space_group": "Pnma", "property": "Bader charges", "method": {"name": "r²SCAN, with Bader's analysis of the density", "program": "our DFT code", "known_error": "In our tests on over 100 crystals, our DFT code's and VASP's mean charges of an element differed by 0.01 e in the median, and by about 0.3 e at most, in perchlorates, where our DFT code's match a calculation with all the electrons."}, "notes": ["Sites are numbered by element in the order of the structure's list, and are given only where an element's atoms differ by 0.05 e or more.", "A Bader charge is not an oxidation state: in a salt it's usually smaller, and in an alloy it also counts how the atoms share the space.", "Our own script averages the atoms' charges, and gives any maximum of the density on a bond between two like atoms of a non-metal or metalloid to those atoms.", "Electrons between the atoms, as in an electride, count as an atom's unless the density has a maximum there.", "The values leave out spin–orbit coupling."], "structure": {"cell": {"a": 16.685, "b": 4.319, "c": 7.41}, "sites": [["Na", "4c", 0.1245, 0.25, 0.2499], ["Au", "4c", 0.0248, 0.25, 0.7408], ["Au", "4c", 0.2803, 0.25, 1.0079], ["Ga", "4c", 0.1854, 0.25, 0.7021], ["Ga", "4c", 0.3025, 0.25, 0.4326], ["Ga", "4c", 0.437, 0.25, 0.0539], ["Ga", "4c", 0.4523, 0.25, 0.4449]], "relaxed_in": "r²SCAN", "starting_structure": "a measured one from the Crystallography Open Database"}, "values": {"mean_charges_e": {"Na": 0.85, "Au": -1.08, "Ga": 0.33}, "charges_of_unlike_sites_e": {"Au1": -1.11, "Au2": -1.04, "Ga1": 0.42, "Ga2": 0.19, "Ga3": 0.46, "Ga4": 0.24}, "mean_basin_volumes_Å3": {"Na": 9.6, "Au": 27.0, "Ga": 17.5}}, "ground_state": {"method": "r²SCAN", "program": "our DFT code", "energy_above_hull_meV_per_atom": 0, "magnetic_order": "none"}, "run_times": {"this_property": ["Our DFT code, r²SCAN single point with Bader charges (28 atoms, 160 k-points): 32 s on 16 vCPUs (AMD EPYC)."]}}